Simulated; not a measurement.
{"formula": "V4OF11", "space_group": "P1", "property": "magnetocrystalline anisotropy and orbital moments", "method": {"name": "r²SCAN with spin–orbit coupling, in the projected form, by second variation, without the spins' canting", "program": "dft", "known_error": "Our tests hardly cover such a crystal, and so don't give its error. r²SCAN has no unique form for spins that can tilt. On 60 random magnets with small cells, in the DFT code but with older PAW data and coarser k-meshes, the spin–orbit part in its multicollinear form, which we trust less, differed from the projected form's by a median of 21%, and had the other sign for 6."}, "notes": ["The anisotropy is for 0 K, and includes the dipolar energy. We haven't tested the orbital moments against measurements.", "An element's sites are numbered as they come in the structure.", "The remaining notes are on the crystal's structure and ground state.", "In our tests on five chlorides and bromides, the gap in r²SCAN with a U was up to 1.5 eV too narrow. We have tested no fluoride, whose gap may be several eV too narrow.", "r²SCAN+U can choose the wrong magnetic order, or give one to a crystal that really has none."], "caution": "Some of these results are doubtful; see the notes after them.", "structure": {"cell": {"a": 5.106, "b": 5.336, "c": 7.325, "alpha": 85.84, "beta": 89.45, "gamma": 89.97}, "sites": [["V", "1a", 0, 0, 0], ["V", "1a", 0.0016, 0.0005, 0.502], ["V", "1a", 0.5019, 0.5004, -0.0003], ["V", "1a", 0.5124, 0.5006, 0.4781], ["O", "1a", 0.589, 0.5004, 0.259], ["F", "1a", 0.1208, 0.0021, 0.7541], ["F", "1a", 0.19, 0.3098, 0.4484], ["F", "1a", 0.1886, 0.6907, 0.0507], ["F", "1a", 0.307, 0.8102, 0.4453], ["F", "1a", 0.3135, 0.195, 0.0575], ["F", "1a", 0.3997, 0.4986, 0.7393], ["F", "1a", 0.6859, 0.8058, 0.9397], ["F", "1a", 0.6967, 0.1936, 0.5599], ["F", "1a", 0.8086, 0.6924, 0.5577], ["F", "1a", 0.8103, 0.3082, 0.9456], ["F", "1a", 0.8816, 0.9976, 0.2482]], "relaxed_in": "r²SCAN+U (U = 1 eV on V)", "starting_structure": "a calculated one from the Materials Project"}, "values": {"anisotropy_constant_MJ_per_m3": 0.029, "anisotropy_energy_meV_per_magnetic_atom": 0.0091, "easy_axis": "[−0.48 1 −0.23]", "hard_axis": "[0.55 0.60 1]", "direction_is_clear_of_the_known_error": false, "spin_magnetisation_T": 0.41, "orbital_moments_μB": {"spins along [−0.48 1 −0.23]": {"V1": -0.037, "V2": -0.04, "V3": -0.038, "V4": -0.014}, "spins along [1 0.33 −0.38]": {"V1": -0.028, "V2": -0.041, "V3": -0.037, "V4": -0.017}}}, "ground_state": {"method": "r²SCAN+U", "program": "dft", "energy_above_hull_meV_per_atom": 2, "magnetic_order": "ferromagnetic"}, "notes_on_the_results": {"notes": ["These values may be far off, even in sign, since it is an insulator whose V has 2 of one spin's d orbitals, and none of the other's, over 80% full.", "Spin–orbit coupling is added to the collinear state by second variation. In r²SCAN the spin moments within atomic spheres are V1 1.51, V2 1.53, V3 1.43, V4 0.89, O −0.17 μB. This calculation leaves out the U, so its moments and gap differ from the ground state's. Without spin–orbit coupling, and on a rough k-mesh, the gap is about 0.7 eV.", "The easiest direction comes out as [−0.48 1 −0.23]. Spins along [1 0.33 −0.38] cost 0.0091 meV per magnetic atom more, and along [0.55 0.60 1], the hardest, 0.0944. The barrier between the first two is K = 0.0294 MJ/m³. K is less than semilocal functionals usually miss by in an insulator, so which direction is easier isn't settled.", "In meV per magnetic atom, the energy along [1 0.33 −0.38] less that along [−0.48 1 −0.23] is made of +0.0090 from spin–orbit coupling in second variation and +0.0001 from the dipolar fields between the atoms (without a sample's shape). Half the change in each element's spin–orbit energy is V +0.0089, O +0.0001, F −0.0001. That splits what two elements cause together equally between them, and would add up to the first part if second order were exact.", "Orbital moments are means over a site's atoms, projected on orthogonalised (Löwdin) atomic orbitals, in second variation, and positive where parallel to the atom's spin.", "The anisotropy field 2|K|/M would be 0.180 T and the hardness 0.47, but no field, magnetic hardness or energy product is given as a value, since K's sign isn't settled.", "The dipolar part is summed over the spin density of the run without spin–orbit coupling. It leaves out each atom's field on itself, taking an atom to be all the points that lie nearest to it. With touching spheres as the atoms, it would be +0.0005 meV per magnetic atom, in place of +0.0001.", "In its projected form, r²SCAN sees the spin density only along the direction that is being tested, so a tilt of the spins away from that direction has no exchange field. Symmetry lets the spins cant when they lie along some of these directions. The projected form leaves out the energy of that canting, which can exceed the whole anisotropy, and reverse its sign. Second variation in the multicollinear form, which includes canting but can also give an ion a false anisotropy, above all one of spin ½, would make the whole energy along [1 0.33 −0.38] less that along [−0.48 1 −0.23] −0.0049 meV per magnetic atom, in place of +0.0091, and [1 0.44 0.04] the easiest direction.", "The finest k-mesh has 640 points, with a smearing of 0.05 eV. The directions are compared by their free energies at that smearing. The PAW data and the cutoff, of 627 eV, are the defaults of the DFT code."]}, "run_times": {"this_property": ["r²SCAN single point, 2 runs (16 atoms, spin-polarised): 60 s (54 k-points) and 98 s (80 k-points) on 4 vCPUs (Intel Xeon).", "NumPy and SciPy, dipolar sum over the spin density: 9 s on 4 vCPUs (Intel Xeon).", "r²SCAN single point with force-theorem magnetic anisotropy, continued from the converged state, 3 runs (16 atoms, 80 k-points, spin-polarised): from 2.4 min to 14 min (640-point k-mesh for the non-self-consistent bands) on 4 vCPUs (Intel Xeon), summing to 26 min.", "Together these used 1.9 vCPU-hours."]}}